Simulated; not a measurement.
{"material": "amorphous Ga₀.₆Ge₀.₄O₁.₂₄N₀.₃₁ on GaN", "family": "amorphous insulators on GaN and silicon carbide", "design": {"channel": "GaN", "host": "Ga", "guest": "Ge", "share": 0.4, "nitrogen": 0.2}, "what": "one periodic stack of amorphous Ga₀.₆Ge₀.₄O₁.₂₄N₀.₃₁ and GaN(0001), with two interfaces", "formula": "Ga150Ge20H18N136O70", "method": "Quenched from the melt with the learned potential PET-MAD, and partly relaxed in r²SCAN with the channel's inner planes held. The barriers use this stack's line-up, HSE06 edges for the channel, and dielectric-dependent PBE0 edges for the vibrating glass. The channel is two mirrored halves, whose backs are capped with hydrogen and face each other across a gap.", "check_against_measurements": {"summary": "Barriers for holes were compared with 18 photoemission values from three groups, mostly of simple oxides on GaN. A change of insulator within one group's values was 0.63 eV off, against 1.03 eV for predicting no change, but among the metal oxides alone it was hardly better than predicting no change. Barriers for electrons failed the same check (1.6 eV off, no better than no change), and oxynitrides, the interface's own dipole and the other properties are unchecked.", "properties": {"barrier for holes": {"bar": "missed, with an error in a change of 0.63 eV, where 0.5 was allowed and predicting no change gives 1.03", "least_change_taken_as_resolved": "0.65 eV"}}, "failed": {"barrier for electrons": "an error in a change of 1.63 eV, against a bar of 0.50 and 1.60 for predicting no change"}}, "known_limit": "Against 12 measured cases on GaN and SiC, ten of this method's conduction edges were within about 0.8 eV, as often high as low. MgO's was about 3 eV too low, and that of an oxide of Al and Ti 1.5 eV too high. So a change in the barrier for electrons between insulators was no better than predicting none.", "caveats": ["By our own rule, a cell is partly crystallised if its cations' strongest Bragg peak is over half a perfect crystal's. Glassy ones have 0.15 to 0.4 of it, and some lie between.", "The hybrid's gaps of these glasses can miss those of real films by about 2 eV either way. Silica's is 9.9 eV against a measured 8.9 (Afanas'ev and Stesmans, 2000), and MgO's barriers on GaN are 2.3 eV for holes and 0.1 for electrons, against a measured 1.2 and 2.8 (Supardan and colleagues, 2019)."], "against_photoemission": "This very pair wasn't compared. In the check's Ga₂O₃ on GaN, the insulator's conduction edge over the channel's valence edge is 0.38 eV below one group's measured value, and the barrier for holes is within 0.1 eV of one group's measured value. Nitrogen moves the valence edge, and this design may miss by another amount.", "quench_ps": 14.1, "partly_crystallised": false, "strongest_bragg_peak_of_the_cations": 0.307, "barriers_ev": {"electrons": 1.185, "holes": -0.077}, "r2scan_gap_at_one_k_point_ev": 1.179, "largest_force_left_ev_angstrom": 0.12, "structure_from_learned_potential": {"lattice_angstrom": [[9.567, 5.524, 0.0], [-9.567, 5.524, 0.0], [0.0, 0.0, 47.555]], "sites_fractional": [["Ga", 0.0044, 0.5014, 0.5881], ["Ga", 0.1751, 0.8361, 0.5907], ["Ga", 0.0098, 0.0078, 0.5912], ["Ga", 0.1691, 0.3348, 0.5913], ["Ga", 0.3464, 0.6632, 0.5925], ["Ga", 0.3387, 0.1677, 0.588], ["Ga", 0.5097, 0.4962, 0.5891], ["Ga", 0.6785, 0.833, 0.5883], ["Ga", 0.5038, 0.9948, 0.5878], ["Ga", 0.6656, 0.327, 0.5909], ["Ga", 0.8376, 0.6671, 0.5905], ["Ga", 0.8362, 0.1673, 0.5886], ["N", 0.1774, 0.6678, 0.5781], ["N", 0.3374, 0.9988, 0.5764], ["N", 0.1738, 0.1724, 0.5759], ["N", 0.3401, 0.4977, 0.5776], ["N", 0.5064, 0.8279, 0.5765], ["N", 0.5051, 0.3294, 0.5749], ["N", 0.6735, 0.6647, 0.5756], ["N", 0.8422, 0.0047, 0.5762], ["N", 0.6687, 0.1641, 0.5758], ["N", 0.834, 0.4981, 0.5778], ["N", 0.0058, 0.8348, 0.5779], ["N", 0.0038, 0.335, 0.5761], ["Ga", 0.1692, 0.6675, 0.536], ["Ga", 0.3334, 0.9997, 0.5351], ["Ga", 0.1673, 0.1677, 0.5354], ["Ga", 0.334, 0.4996, 0.536], ["Ga", 0.5003, 0.8316, 0.5353], ["Ga", 0.5006, 0.3328, 0.5347], ["Ga", 0.6676, 0.6661, 0.535], ["Ga", 0.835, 0.001, 0.5352], ["Ga", 0.6671, 0.1671, 0.5351], ["Ga", 0.8324, 0.4996, 0.5358], ["Ga", 0.0006, 0.834, 0.5361], ["Ga", 0.001, 0.3334, 0.5351], ["N", 0.0, 0.5, 0.5219], ["N", 0.1667, 0.8333, 0.5219], ["N", 0.0, 0.0, 0.5219], ["N", 0.1667, 0.3333, 0.5219], ["N", 0.3333, 0.6667, 0.5219], ["N", 0.3333, 0.1667, 0.5219], ["N", 0.5, 0.5, 0.5219], ["N", 0.6667, 0.8333, 0.5219], ["N", 0.5, 0.0, 0.5219], ["N", 0.6667, 0.3333, 0.5219], ["N", 0.8333, 0.6667, 0.5219], ["N", 0.8333, 0.1667, 0.5219], ["Ga", 0.0, 0.5, 0.4808], ["Ga", 0.1667, 0.8333, 0.4808], ["Ga", 0.0, 0.0, 0.4808], ["Ga", 0.1667, 0.3333, 0.4808], ["Ga", 0.3333, 0.6667, 0.4808], ["Ga", 0.3333, 0.1667, 0.4808], ["Ga", 0.5, 0.5, 0.4808], ["Ga", 0.6667, 0.8333, 0.4808], ["Ga", 0.5, 0.0, 0.4808], ["Ga", 0.6667, 0.3333, 0.4808], ["Ga", 0.8333, 0.6667, 0.4808], ["Ga", 0.8333, 0.1667, 0.4808], ["N", 0.1667, 0.6667, 0.4673], ["N", 0.3333, 1.0, 0.4673], ["N", 0.1667, 0.1667, 0.4673], ["N", 0.3333, 0.5, 0.4673], ["N", 0.5, 0.8333, 0.4673], ["N", 0.5, 0.3333, 0.4673], ["N", 0.6667, 0.6667, 0.4673], ["N", 0.8333, 1.0, 0.4673], ["N", 0.6667, 0.1667, 0.4673], ["N", 0.8333, 0.5, 0.4673], ["N", 0.0, 0.8333, 0.4673], ["N", 1.0, 0.3333, 0.4673], ["Ga", 0.1667, 0.6667, 0.4262], ["Ga", 0.3333, 1.0, 0.4262], ["Ga", 0.1667, 0.1667, 0.4262], ["Ga", 0.3333, 0.5, 0.4262], ["Ga", 0.5, 0.8333, 0.4262], ["Ga", 0.5, 0.3333, 0.4262], ["Ga", 0.6667, 0.6667, 0.4262], ["Ga", 0.8333, 1.0, 0.4262], ["Ga", 0.6667, 0.1667, 0.4262], ["Ga", 0.8333, 0.5, 0.4262], ["Ga", 0.0, 0.8333, 0.4262], ["Ga", 1.0, 0.3333, 0.4262], ["N", 0.0, 0.5, 0.4127], ["N", 0.1667, 0.8333, 0.4127], ["N", 0.0, 0.0, 0.4127], ["N", 0.1667, 0.3333, 0.4127], ["N", 0.3333, 0.6667, 0.4127], ["N", 0.3333, 0.1667, 0.4127], ["N", 0.5, 0.5, 0.4127], ["N", 0.6667, 0.8333, 0.4127], ["N", 0.5, 0.0, 0.4127], ["N", 0.6667, 0.3333, 0.4127], ["N", 0.8333, 0.6667, 0.4127], ["N", 0.8333, 0.1667, 0.4127], ["Ga", 0.0, 0.5, 0.3715], ["Ga", 0.1667, 0.8333, 0.3715], ["Ga", 0.0, 0.0, 0.3715], ["Ga", 0.1667, 0.3333, 0.3715], ["Ga", 0.3333, 0.6667, 0.3715], ["Ga", 0.3333, 0.1667, 0.3715], ["Ga", 0.5, 0.5, 0.3715], ["Ga", 0.6667, 0.8333, 0.3715], ["Ga", 0.5, 0.0, 0.3715], ["Ga", 0.6667, 0.3333, 0.3715], ["Ga", 0.8333, 0.6667, 0.3715], ["Ga", 0.8333, 0.1667, 0.3715], ["N", 0.1667, 0.6667, 0.3581], ["N", 0.3333, 1.0, 0.3581], ["N", 0.1667, 0.1667, 0.3581], ["N", 0.3333, 0.5, 0.3581], ["N", 0.5, 0.8333, 0.3581], ["N", 0.5, 0.3333, 0.3581], ["N", 0.6667, 0.6667, 0.3581], ["N", 0.8333, 1.0, 0.3581], ["N", 0.6667, 0.1667, 0.3581], ["N", 0.8333, 0.5, 0.3581], ["N", 0.0, 0.8333, 0.3581], ["N", 1.0, 0.3333, 0.3581], ["H", 0.3333, 1.0, 0.3366], ["H", 0.1667, 0.1667, 0.3366], ["H", 0.3333, 0.5, 0.3366], ["H", 0.5, 0.8333, 0.3366], ["H", 0.6667, 0.6667, 0.3366], ["H", 0.6667, 0.1667, 0.3366], ["H", 0.8333, 0.5, 0.3366], ["H", 0.0, 0.8333, 0.3366], ["H", 1.0, 0.3333, 0.3366], ["Ga", 0.0037, 0.4992, 0.9986], ["Ga", 0.162, 0.8278, 0.9989], ["Ga", 0.0093, 0.0087, 0.9988], ["Ga", 0.1586, 0.3282, 0.0008], ["Ga", 0.3332, 0.6687, 0.0004], ["Ga", 0.337, 0.1681, 0.0042], ["Ga", 0.5012, 0.5063, 0.0013], ["Ga", 0.6689, 0.8391, 0.0011], ["Ga", 0.503, 0.008, 0.0013], ["Ga", 0.671, 0.3421, 0.002], ["Ga", 0.8391, 0.673, 0.0006], ["Ga", 0.8355, 0.1769, 0.0014], ["N", 0.1677, 0.6658, 0.0132], ["N", 0.3301, 0.9945, 0.0136], ["N", 0.171, 0.1693, 0.0147], ["N", 0.3298, 0.4989, 0.0122], ["N", 0.4999, 0.8368, 0.0134], ["N", 0.5022, 0.3405, 0.0146], ["N", 0.6698, 0.6723, 0.0137], ["N", 0.8382, 0.0062, 0.0116], ["N", 0.6673, 0.1735, 0.0151], ["N", 0.8409, 0.506, 0.013], ["N", 0.0026, 0.8387, 0.0135], ["N", 1.0, 0.3378, 0.0154], ["Ga", 0.1663, 0.6662, 0.0544], ["Ga", 0.3323, 0.9977, 0.0549], ["Ga", 0.1664, 0.1667, 0.0553], ["Ga", 0.3324, 0.4994, 0.0544], ["Ga", 0.4996, 0.8335, 0.0548], ["Ga", 0.5008, 0.3346, 0.0555], ["Ga", 0.6675, 0.6674, 0.0549], ["Ga", 0.8349, 0.0012, 0.0542], ["Ga", 0.6669, 0.1675, 0.0555], ["Ga", 0.8354, 0.5011, 0.0545], ["Ga", 0.0008, 0.8343, 0.0545], ["Ga", 0.0001, 0.3346, 0.0554], ["N", 0.0, 0.5, 0.0681], ["N", 0.1667, 0.8333, 0.0681], ["N", 0.0, 0.0, 0.0681], ["N", 0.1667, 0.3333, 0.0681], ["N", 0.3333, 0.6667, 0.0681], ["N", 0.3333, 0.1667, 0.0681], ["N", 0.5, 0.5, 0.0681], ["N", 0.6667, 0.8333, 0.0681], ["N", 0.5, 0.0, 0.0681], ["N", 0.6667, 0.3333, 0.0681], ["N", 0.8333, 0.6667, 0.0681], ["N", 0.8333, 0.1667, 0.0681], ["Ga", 0.0, 0.5, 0.1092], ["Ga", 0.1667, 0.8333, 0.1092], ["Ga", 0.0, 0.0, 0.1092], ["Ga", 0.1667, 0.3333, 0.1092], ["Ga", 0.3333, 0.6667, 0.1092], ["Ga", 0.3333, 0.1667, 0.1092], ["Ga", 0.5, 0.5, 0.1092], ["Ga", 0.6667, 0.8333, 0.1092], ["Ga", 0.5, 0.0, 0.1092], ["Ga", 0.6667, 0.3333, 0.1092], ["Ga", 0.8333, 0.6667, 0.1092], ["Ga", 0.8333, 0.1667, 0.1092], ["N", 0.1667, 0.6667, 0.1227], ["N", 0.3333, 1.0, 0.1227], ["N", 0.1667, 0.1667, 0.1227], ["N", 0.3333, 0.5, 0.1227], ["N", 0.5, 0.8333, 0.1227], ["N", 0.5, 0.3333, 0.1227], ["N", 0.6667, 0.6667, 0.1227], ["N", 0.8333, 1.0, 0.1227], ["N", 0.6667, 0.1667, 0.1227], ["N", 0.8333, 0.5, 0.1227], ["N", 0.0, 0.8333, 0.1227], ["N", 1.0, 0.3333, 0.1227], ["Ga", 0.1667, 0.6667, 0.1638], ["Ga", 0.3333, 1.0, 0.1638], ["Ga", 0.1667, 0.1667, 0.1638], ["Ga", 0.3333, 0.5, 0.1638], ["Ga", 0.5, 0.8333, 0.1638], ["Ga", 0.5, 0.3333, 0.1638], ["Ga", 0.6667, 0.6667, 0.1638], ["Ga", 0.8333, 1.0, 0.1638], ["Ga", 0.6667, 0.1667, 0.1638], ["Ga", 0.8333, 0.5, 0.1638], ["Ga", 0.0, 0.8333, 0.1638], ["Ga", 1.0, 0.3333, 0.1638], ["N", 0.0, 0.5, 0.1773], ["N", 0.1667, 0.8333, 0.1773], ["N", 0.0, 0.0, 0.1773], ["N", 0.1667, 0.3333, 0.1773], ["N", 0.3333, 0.6667, 0.1773], ["N", 0.3333, 0.1667, 0.1773], ["N", 0.5, 0.5, 0.1773], ["N", 0.6667, 0.8333, 0.1773], ["N", 0.5, 0.0, 0.1773], ["N", 0.6667, 0.3333, 0.1773], ["N", 0.8333, 0.6667, 0.1773], ["N", 0.8333, 0.1667, 0.1773], ["Ga", 0.0, 0.5, 0.2185], ["Ga", 0.1667, 0.8333, 0.2185], ["Ga", 0.0, 0.0, 0.2185], ["Ga", 0.1667, 0.3333, 0.2185], ["Ga", 0.3333, 0.6667, 0.2185], ["Ga", 0.3333, 0.1667, 0.2185], ["Ga", 0.5, 0.5, 0.2185], ["Ga", 0.6667, 0.8333, 0.2185], ["Ga", 0.5, 0.0, 0.2185], ["Ga", 0.6667, 0.3333, 0.2185], ["Ga", 0.8333, 0.6667, 0.2185], ["Ga", 0.8333, 0.1667, 0.2185], ["N", 0.1667, 0.6667, 0.2319], ["N", 0.3333, 1.0, 0.2319], ["N", 0.1667, 0.1667, 0.2319], ["N", 0.3333, 0.5, 0.2319], ["N", 0.5, 0.8333, 0.2319], ["N", 0.5, 0.3333, 0.2319], ["N", 0.6667, 0.6667, 0.2319], ["N", 0.8333, 1.0, 0.2319], ["N", 0.6667, 0.1667, 0.2319], ["N", 0.8333, 0.5, 0.2319], ["N", 0.0, 0.8333, 0.2319], ["N", 1.0, 0.3333, 0.2319], ["H", 0.3333, 1.0, 0.2534], ["H", 0.1667, 0.1667, 0.2534], ["H", 0.3333, 0.5, 0.2534], ["H", 0.5, 0.8333, 0.2534], ["H", 0.6667, 0.6667, 0.2534], ["H", 0.6667, 0.1667, 0.2534], ["H", 0.8333, 0.5, 0.2534], ["H", 0.0, 0.8333, 0.2534], ["H", 1.0, 0.3333, 0.2534], ["N", 0.3738, 0.4164, 0.8802], ["O", 0.6285, 0.2788, 0.6295], ["O", 0.0726, 0.2381, 0.9679], ["O", 0.6504, 0.3715, 0.9637], ["Ga", 0.5624, 0.3065, 0.812], ["Ga", 0.0057, 0.8221, 0.9385], ["Ga", 0.1513, 0.6323, 0.9396], ["Ga", 0.6506, 0.1288, 0.6471], ["O", 0.7318, 0.9497, 0.8739], ["O", 0.8522, 0.7032, 0.7654], ["N", 0.6412, 0.4839, 0.7306], ["Ga", 0.1188, 0.6436, 0.8096], ["Ge", 0.9951, 0.3478, 0.6437], ["O", 0.2015, 0.6486, 0.7304], ["O", 0.5761, 0.3056, 0.8521], ["O", 0.8712, 0.6833, 0.6321], ["Ga", 0.7347, 0.9141, 0.6965], ["Ga", 0.4516, 0.1117, 0.8536], ["O", 0.3248, 0.1474, 0.8712], ["N", 0.8784, 0.8202, 0.9105], ["O", 0.5138, 0.9235, 0.9188], ["O", 0.0815, 0.5854, 0.8456], ["O", 0.0737, 0.3622, 0.9135], ["N", 0.192, 0.7106, 0.9042], ["O", 0.3212, 0.4802, 0.7586], ["Ge", 0.7146, 0.5286, 0.7661], ["O", 0.7302, 0.8392, 0.6248], ["O", 0.896, 0.5853, 0.8874], ["N", 0.6707, 0.6632, 0.8616], ["O", 0.0654, 0.6921, 0.6828], ["Ga", 0.2964, 0.9483, 0.8017], ["O", 0.0629, 0.1131, 0.8873], ["N", 0.9048, 0.944, 0.8245], ["O", 0.2095, 0.0481, 0.8219], ["O", 0.407, 0.5276, 0.6998], ["O", 0.5881, 0.1897, 0.7226], ["Ge", 0.2424, 0.1732, 0.7958], ["O", 0.6538, 0.961, 0.6673], ["O", 0.4971, 0.0954, 0.6724], ["Ge", 0.9768, 0.2774, 0.9436], ["O", 0.1859, 0.8249, 0.6302], ["O", 0.6052, 0.8437, 0.8174], ["Ga", 0.0414, 0.0029, 0.6934], ["N", 0.7933, 0.9753, 0.7715], ["N", 0.4274, 0.712, 0.8635], ["O", 0.6018, 0.9649, 0.7255], ["O", 0.588, 0.3798, 0.6788], ["Ge", 0.5003, 0.6925, 0.9457], ["O", 0.6386, 0.8506, 0.9616], ["O", 0.0329, 0.4725, 0.9599], ["N", 0.0792, 0.8412, 0.8611], ["O", 0.5381, 0.0575, 0.9633], ["O", 0.47, 0.0966, 0.8149], ["Ge", 0.1877, 0.1808, 0.6478], ["O", 0.0937, 0.1801, 0.7875], ["O", 0.1187, 0.7636, 0.9614], ["O", 0.2792, 0.0621, 0.7719], ["Ga", 0.7657, 0.804, 0.7598], ["O", 0.2683, 0.2686, 0.9286], ["N", 0.8754, 0.0697, 0.7144], ["O", 0.6495, 0.5134, 0.9088], ["O", 0.3977, 0.6587, 0.632], ["O", 0.051, 0.0424, 0.6282], ["Ga", 0.5993, 0.5961, 0.7064], ["O", 0.6851, 0.7708, 0.7238], ["Ge", 0.4248, 0.4935, 0.7883], ["O", 0.3497, 0.1797, 0.6275], ["Ge", 0.5433, 0.3143, 0.7141], ["Ga", 0.1938, 0.3082, 0.8973], ["Ga", 0.4787, 0.3241, 0.8856], ["O", 0.604, 0.6022, 0.7807], ["Ga", 0.9871, 0.2449, 0.7003], ["O", 0.9987, 0.5025, 0.6283], ["N", 0.3576, 0.2465, 0.7238], ["O", 0.1203, 0.3534, 0.7264], ["Ga", 0.3209, 0.4973, 0.6586], ["Ge", 0.0708, 0.6819, 0.8741], ["N", 0.408, 0.33, 0.7993], ["Ge", 0.4321, 0.7346, 0.8258], ["Ge", 0.7869, 0.661, 0.8891], ["O", 0.0526, 0.4969, 0.7831], ["N", 0.1989, 0.9658, 0.9189], ["O", 0.3564, 0.1572, 0.9657], ["Ge", 0.216, 0.1065, 0.9414], ["O", 0.8453, 0.0915, 0.9256], ["O", 0.2028, 0.0374, 0.6711], ["N", 0.7259, 0.4028, 0.7899], ["Ga", 0.3004, 0.3792, 0.7234], ["Ga", 0.4846, 0.8276, 0.6518], ["O", 0.1846, 0.5273, 0.6738], ["O", 0.5275, 0.5578, 0.9618], ["Ge", 0.4913, 0.0139, 0.7073], ["Ga", 0.1518, 0.0064, 0.8816], ["Ga", 0.0269, 0.6693, 0.6461], ["O", 0.5676, 0.4868, 0.6247], ["O", 0.3376, 0.6665, 0.9595], ["Ga", 0.5445, 0.8811, 0.8823], ["O", 0.0844, 0.9803, 0.7287], ["Ga", 0.0323, 0.8809, 0.8259], ["Ga", 0.7316, 0.8375, 0.8419], ["O", 0.36, 0.5621, 0.813], ["O", 0.6281, 0.665, 0.67], ["Ge", 0.2082, 0.6723, 0.6944], ["O", 0.509, 0.9736, 0.6262], ["O", 0.5203, 0.2163, 0.9099], ["N", 0.3646, 0.8344, 0.681], ["N", 0.152, 0.3418, 0.6316], ["Ga", 0.6701, 0.0257, 0.9432], ["O", 0.3196, 0.7851, 0.8084], ["O", 0.3491, 0.342, 0.66], ["O", 0.8749, 0.8735, 0.6771], ["Ga", 0.331, 0.9058, 0.9072], ["Ga", 0.856, 0.332, 0.7864], ["Ge", 0.2625, 0.0657, 0.7345], ["O", 0.1034, 0.7991, 0.8003], ["Ga", 0.3023, 0.9517, 0.6602], ["Ga", 0.8775, 0.9856, 0.8991], ["O", 0.0575, 0.9904, 0.9613], ["Ga", 0.6774, 0.5343, 0.9459], ["O", 0.8741, 0.2082, 0.8101], ["O", 0.8323, 0.2021, 0.6275], ["Ge", 0.506, 0.3352, 0.6455], ["Ge", 0.4897, 0.5981, 0.8763], ["Ge", 0.9114, 0.0764, 0.8001], ["O", 0.5372, 0.6951, 0.911], ["Ge", 0.7749, 0.077, 0.7435], ["Ga", 0.1564, 0.4973, 0.752], ["O", 0.0927, 0.1818, 0.6795], ["O", 0.8383, 0.6761, 0.9615], ["O", 0.9115, 0.3164, 0.676], ["O", 0.4296, 0.9594, 0.872], ["O", 0.8128, 0.2122, 0.9636], ["O", 0.8378, 0.2519, 0.7517], ["Ga", 0.5254, 0.2041, 0.9465], ["O", 0.3286, 0.9589, 0.7242], ["Ge", 0.7767, 0.757, 0.6497]]}, "structure_after_r2scan": {"lattice_angstrom": [[9.567, 5.524, 0.0], [-9.567, 5.524, 0.0], [0.0, 0.0, 47.555]], "sites_fractional": [["Ga", 0.0003, 0.5009, 0.5884], ["Ga", 0.1701, 0.8338, 0.5903], ["Ga", 0.0056, 0.0072, 0.5908], ["Ga", 0.1635, 0.3342, 0.5924], ["Ga", 0.3422, 0.6623, 0.5923], ["Ga", 0.3366, 0.1622, 0.5891], ["Ga", 0.5057, 0.4936, 0.5893], ["Ga", 0.6742, 0.8323, 0.5878], ["Ga", 0.4999, 0.9944, 0.5875], ["Ga", 0.6641, 0.3274, 0.5915], ["Ga", 0.8326, 0.6662, 0.5905], ["Ga", 0.8328, 0.1665, 0.5891], ["N", 0.1736, 0.6661, 0.5779], ["N", 0.3328, 0.9951, 0.5756], ["N", 0.1735, 0.1726, 0.5768], ["N", 0.3361, 0.4956, 0.5779], ["N", 0.5029, 0.8273, 0.5762], ["N", 0.5012, 0.3258, 0.5752], ["N", 0.6689, 0.6629, 0.5755], ["N", 0.839, 0.0046, 0.5758], ["N", 0.666, 0.164, 0.5758], ["N", 0.8308, 0.4983, 0.5774], ["N", 0.0016, 0.8343, 0.5776], ["N", 0.9999, 0.3344, 0.5761], ["Ga", 0.1686, 0.6672, 0.5361], ["Ga", 0.3329, 0.9997, 0.535], ["Ga", 0.1679, 0.1683, 0.536], ["Ga", 0.3333, 0.499, 0.5364], ["Ga", 0.4999, 0.8317, 0.5353], ["Ga", 0.5002, 0.3321, 0.5351], ["Ga", 0.6671, 0.6658, 0.535], ["Ga", 0.8348, 0.0013, 0.5352], ["Ga", 0.6668, 0.1671, 0.5353], ["Ga", 0.8318, 0.4995, 0.5359], ["Ga", 0.0, 0.8339, 0.5361], ["Ga", 0.0004, 0.3331, 0.5354], ["N", 0.0, 0.5, 0.5219], ["N", 0.1667, 0.8333, 0.5219], ["N", 0.0, 0.0, 0.5219], ["N", 0.1667, 0.3333, 0.5219], ["N", 0.3333, 0.6667, 0.5219], ["N", 0.3333, 0.1667, 0.5219], ["N", 0.5, 0.5, 0.5219], ["N", 0.6667, 0.8333, 0.5219], ["N", 0.5, 0.0, 0.5219], ["N", 0.6667, 0.3333, 0.5219], ["N", 0.8333, 0.6667, 0.5219], ["N", 0.8333, 0.1667, 0.5219], ["Ga", 0.0, 0.5, 0.4808], ["Ga", 0.1667, 0.8333, 0.4808], ["Ga", 0.0, 0.0, 0.4808], ["Ga", 0.1667, 0.3333, 0.4808], ["Ga", 0.3333, 0.6667, 0.4808], ["Ga", 0.3333, 0.1667, 0.4808], ["Ga", 0.5, 0.5, 0.4808], ["Ga", 0.6667, 0.8333, 0.4808], ["Ga", 0.5, 0.0, 0.4808], ["Ga", 0.6667, 0.3333, 0.4808], ["Ga", 0.8333, 0.6667, 0.4808], ["Ga", 0.8333, 0.1667, 0.4808], ["N", 0.1667, 0.6667, 0.4673], ["N", 0.3333, 1.0, 0.4673], ["N", 0.1667, 0.1667, 0.4673], ["N", 0.3333, 0.5, 0.4673], ["N", 0.5, 0.8333, 0.4673], ["N", 0.5, 0.3333, 0.4673], ["N", 0.6667, 0.6667, 0.4673], ["N", 0.8333, 1.0, 0.4673], ["N", 0.6667, 0.1667, 0.4673], ["N", 0.8333, 0.5, 0.4673], ["N", 0.0, 0.8333, 0.4673], ["N", 1.0, 0.3333, 0.4673], ["Ga", 0.1667, 0.6667, 0.4262], ["Ga", 0.3333, 1.0, 0.4262], ["Ga", 0.1667, 0.1667, 0.4262], ["Ga", 0.3333, 0.5, 0.4262], ["Ga", 0.5, 0.8333, 0.4262], ["Ga", 0.5, 0.3333, 0.4262], ["Ga", 0.6667, 0.6667, 0.4262], ["Ga", 0.8333, 1.0, 0.4262], ["Ga", 0.6667, 0.1667, 0.4262], ["Ga", 0.8333, 0.5, 0.4262], ["Ga", 0.0, 0.8333, 0.4262], ["Ga", 1.0, 0.3333, 0.4262], ["N", 0.0, 0.5, 0.4127], ["N", 0.1667, 0.8333, 0.4127], ["N", 0.0, 0.0, 0.4127], ["N", 0.1667, 0.3333, 0.4127], ["N", 0.3333, 0.6667, 0.4127], ["N", 0.3333, 0.1667, 0.4127], ["N", 0.5, 0.5, 0.4127], ["N", 0.6667, 0.8333, 0.4127], ["N", 0.5, 0.0, 0.4127], ["N", 0.6667, 0.3333, 0.4127], ["N", 0.8333, 0.6667, 0.4127], ["N", 0.8333, 0.1667, 0.4127], ["Ga", 0.0, 0.5, 0.3715], ["Ga", 0.1667, 0.8333, 0.3715], ["Ga", 0.0, 0.0, 0.3715], ["Ga", 0.1667, 0.3333, 0.3715], ["Ga", 0.3333, 0.6667, 0.3715], ["Ga", 0.3333, 0.1667, 0.3715], ["Ga", 0.5, 0.5, 0.3715], ["Ga", 0.6667, 0.8333, 0.3715], ["Ga", 0.5, 0.0, 0.3715], ["Ga", 0.6667, 0.3333, 0.3715], ["Ga", 0.8333, 0.6667, 0.3715], ["Ga", 0.8333, 0.1667, 0.3715], ["N", 0.1667, 0.6667, 0.3581], ["N", 0.3333, 1.0, 0.3581], ["N", 0.1667, 0.1667, 0.3581], ["N", 0.3333, 0.5, 0.3581], ["N", 0.5, 0.8333, 0.3581], ["N", 0.5, 0.3333, 0.3581], ["N", 0.6667, 0.6667, 0.3581], ["N", 0.8333, 1.0, 0.3581], ["N", 0.6667, 0.1667, 0.3581], ["N", 0.8333, 0.5, 0.3581], ["N", 0.0, 0.8333, 0.3581], ["N", 1.0, 0.3333, 0.3581], ["H", 0.3333, 1.0, 0.3366], ["H", 0.1667, 0.1667, 0.3366], ["H", 0.3333, 0.5, 0.3366], ["H", 0.5, 0.8333, 0.3366], ["H", 0.6667, 0.6667, 0.3366], ["H", 0.6667, 0.1667, 0.3366], ["H", 0.8333, 0.5, 0.3366], ["H", 0.0, 0.8333, 0.3366], ["H", 1.0, 0.3333, 0.3366], ["Ga", 0.0003, 0.4984, 0.9982], ["Ga", 0.158, 0.8264, 0.9983], ["Ga", 0.0049, 0.0074, 0.9982], ["Ga", 0.1534, 0.3261, 0.0002], ["Ga", 0.3288, 0.6669, 0.9999], ["Ga", 0.3332, 0.1665, 0.0035], ["Ga", 0.4971, 0.5037, 0.0009], ["Ga", 0.6645, 0.8368, 0.0003], ["Ga", 0.4993, 0.0062, 0.001], ["Ga", 0.668, 0.3398, 0.0012], ["Ga", 0.8354, 0.6713, 1.0], ["Ga", 0.8329, 0.1759, 0.0006], ["N", 0.1643, 0.6649, 0.0132], ["N", 0.327, 0.9936, 0.0135], ["N", 0.1674, 0.1679, 0.0144], ["N", 0.3261, 0.497, 0.0121], ["N", 0.4964, 0.8351, 0.0132], ["N", 0.4991, 0.3385, 0.0143], ["N", 0.6662, 0.6707, 0.0135], ["N", 0.8339, 0.0042, 0.0114], ["N", 0.6643, 0.1719, 0.0149], ["N", 0.8371, 0.5044, 0.0128], ["N", 0.9989, 0.8372, 0.0133], ["N", 0.9963, 0.3371, 0.0153], ["Ga", 0.1659, 0.6662, 0.0542], ["Ga", 0.3319, 0.9976, 0.0546], ["Ga", 0.166, 0.1665, 0.055], ["Ga", 0.3317, 0.4991, 0.0542], ["Ga", 0.4992, 0.8335, 0.0545], ["Ga", 0.5004, 0.3344, 0.0552], ["Ga", 0.6674, 0.6675, 0.0546], ["Ga", 0.8342, 0.0009, 0.0538], ["Ga", 0.6667, 0.1675, 0.0552], ["Ga", 0.8349, 0.5008, 0.0542], ["Ga", 0.0003, 0.8341, 0.0541], ["Ga", 0.9995, 0.3344, 0.0552], ["N", 0.0, 0.5, 0.0681], ["N", 0.1667, 0.8333, 0.0681], ["N", 0.0, 0.0, 0.0681], ["N", 0.1667, 0.3333, 0.0681], ["N", 0.3333, 0.6667, 0.0681], ["N", 0.3333, 0.1667, 0.0681], ["N", 0.5, 0.5, 0.0681], ["N", 0.6667, 0.8333, 0.0681], ["N", 0.5, 0.0, 0.0681], ["N", 0.6667, 0.3333, 0.0681], ["N", 0.8333, 0.6667, 0.0681], ["N", 0.8333, 0.1667, 0.0681], ["Ga", 0.0, 0.5, 0.1092], ["Ga", 0.1667, 0.8333, 0.1092], ["Ga", 0.0, 0.0, 0.1092], ["Ga", 0.1667, 0.3333, 0.1092], ["Ga", 0.3333, 0.6667, 0.1092], ["Ga", 0.3333, 0.1667, 0.1092], ["Ga", 0.5, 0.5, 0.1092], ["Ga", 0.6667, 0.8333, 0.1092], ["Ga", 0.5, 0.0, 0.1092], ["Ga", 0.6667, 0.3333, 0.1092], ["Ga", 0.8333, 0.6667, 0.1092], ["Ga", 0.8333, 0.1667, 0.1092], ["N", 0.1667, 0.6667, 0.1227], ["N", 0.3333, 1.0, 0.1227], ["N", 0.1667, 0.1667, 0.1227], ["N", 0.3333, 0.5, 0.1227], ["N", 0.5, 0.8333, 0.1227], ["N", 0.5, 0.3333, 0.1227], ["N", 0.6667, 0.6667, 0.1227], ["N", 0.8333, 1.0, 0.1227], ["N", 0.6667, 0.1667, 0.1227], ["N", 0.8333, 0.5, 0.1227], ["N", 0.0, 0.8333, 0.1227], ["N", 1.0, 0.3333, 0.1227], ["Ga", 0.1667, 0.6667, 0.1638], ["Ga", 0.3333, 1.0, 0.1638], ["Ga", 0.1667, 0.1667, 0.1638], ["Ga", 0.3333, 0.5, 0.1638], ["Ga", 0.5, 0.8333, 0.1638], ["Ga", 0.5, 0.3333, 0.1638], ["Ga", 0.6667, 0.6667, 0.1638], ["Ga", 0.8333, 1.0, 0.1638], ["Ga", 0.6667, 0.1667, 0.1638], ["Ga", 0.8333, 0.5, 0.1638], ["Ga", 0.0, 0.8333, 0.1638], ["Ga", 1.0, 0.3333, 0.1638], ["N", 0.0, 0.5, 0.1773], ["N", 0.1667, 0.8333, 0.1773], ["N", 0.0, 0.0, 0.1773], ["N", 0.1667, 0.3333, 0.1773], ["N", 0.3333, 0.6667, 0.1773], ["N", 0.3333, 0.1667, 0.1773], ["N", 0.5, 0.5, 0.1773], ["N", 0.6667, 0.8333, 0.1773], ["N", 0.5, 0.0, 0.1773], ["N", 0.6667, 0.3333, 0.1773], ["N", 0.8333, 0.6667, 0.1773], ["N", 0.8333, 0.1667, 0.1773], ["Ga", 0.0, 0.5, 0.2185], ["Ga", 0.1667, 0.8333, 0.2185], ["Ga", 0.0, 0.0, 0.2185], ["Ga", 0.1667, 0.3333, 0.2185], ["Ga", 0.3333, 0.6667, 0.2185], ["Ga", 0.3333, 0.1667, 0.2185], ["Ga", 0.5, 0.5, 0.2185], ["Ga", 0.6667, 0.8333, 0.2185], ["Ga", 0.5, 0.0, 0.2185], ["Ga", 0.6667, 0.3333, 0.2185], ["Ga", 0.8333, 0.6667, 0.2185], ["Ga", 0.8333, 0.1667, 0.2185], ["N", 0.1667, 0.6667, 0.2319], ["N", 0.3333, 1.0, 0.2319], ["N", 0.1667, 0.1667, 0.2319], ["N", 0.3333, 0.5, 0.2319], ["N", 0.5, 0.8333, 0.2319], ["N", 0.5, 0.3333, 0.2319], ["N", 0.6667, 0.6667, 0.2319], ["N", 0.8333, 1.0, 0.2319], ["N", 0.6667, 0.1667, 0.2319], ["N", 0.8333, 0.5, 0.2319], ["N", 0.0, 0.8333, 0.2319], ["N", 1.0, 0.3333, 0.2319], ["H", 0.3333, 1.0, 0.2534], ["H", 0.1667, 0.1667, 0.2534], ["H", 0.3333, 0.5, 0.2534], ["H", 0.5, 0.8333, 0.2534], ["H", 0.6667, 0.6667, 0.2534], ["H", 0.6667, 0.1667, 0.2534], ["H", 0.8333, 0.5, 0.2534], ["H", 0.0, 0.8333, 0.2534], ["H", 1.0, 0.3333, 0.2534], ["N", 0.3609, 0.4079, 0.88], ["O", 0.6373, 0.2855, 0.6304], ["O", 0.057, 0.2303, 0.9685], ["O", 0.6433, 0.3667, 0.963], ["Ga", 0.5442, 0.2941, 0.8095], ["Ga", 0.9971, 0.8192, 0.9375], ["Ga", 0.1397, 0.6287, 0.9389], ["Ga", 0.6452, 0.1274, 0.6474], ["O", 0.7174, 0.9429, 0.8732], ["O", 0.8345, 0.6922, 0.7627], ["N", 0.6156, 0.472, 0.7296], ["Ga", 0.0988, 0.6336, 0.8087], ["Ge", 0.9809, 0.3547, 0.6445], ["O", 0.1944, 0.6509, 0.7296], ["O", 0.5572, 0.2942, 0.8499], ["O", 0.8617, 0.685, 0.6316], ["Ga", 0.7081, 0.8985, 0.695], ["Ga", 0.4303, 0.0999, 0.8509], ["O", 0.3086, 0.1382, 0.8699], ["N", 0.8645, 0.8143, 0.9104], ["O", 0.5006, 0.9177, 0.9177], ["O", 0.0612, 0.577, 0.8448], ["O", 0.0594, 0.3534, 0.9131], ["N", 0.1769, 0.7065, 0.9036], ["O", 0.3077, 0.4756, 0.7564], ["Ge", 0.6974, 0.5182, 0.764], ["O", 0.725, 0.8409, 0.624], ["O", 0.8821, 0.5785, 0.8878], ["N", 0.657, 0.6568, 0.8612], ["O", 0.041, 0.6851, 0.6834], ["Ga", 0.2756, 0.9365, 0.7997], ["O", 0.049, 0.1062, 0.8871], ["N", 0.8864, 0.934, 0.8229], ["O", 0.1924, 0.0387, 0.821], ["O", 0.3828, 0.5067, 0.6959], ["O", 0.5587, 0.1759, 0.7235], ["Ge", 0.2239, 0.1638, 0.7949], ["O", 0.6375, 0.955, 0.6659], ["O", 0.492, 0.1002, 0.6722], ["Ge", 0.9638, 0.2675, 0.943], ["O", 0.1747, 0.8292, 0.6296], ["O", 0.587, 0.8357, 0.8168], ["Ga", 0.0076, 0.0098, 0.6967], ["N", 0.7735, 0.9612, 0.7696], ["N", 0.4113, 0.7025, 0.8627], ["O", 0.5822, 0.9558, 0.7236], ["O", 0.5621, 0.3743, 0.6789], ["Ge", 0.49, 0.6846, 0.9453], ["O", 0.6281, 0.8442, 0.9611], ["O", 0.0261, 0.4706, 0.9598], ["N", 0.0601, 0.8326, 0.8605], ["O", 0.5299, 0.0526, 0.9629], ["O", 0.4509, 0.0853, 0.8125], ["Ge", 0.1607, 0.1763, 0.6504], ["O", 0.0749, 0.17, 0.7862], ["O", 0.1128, 0.7621, 0.9611], ["O", 0.2594, 0.053, 0.7709], ["Ga", 0.7388, 0.786, 0.7586], ["O", 0.2516, 0.2639, 0.9293], ["N", 0.8555, 0.0584, 0.7122], ["O", 0.6373, 0.5076, 0.9085], ["O", 0.3848, 0.6573, 0.6316], ["O", 0.0371, 0.0494, 0.6279], ["Ga", 0.5774, 0.5821, 0.704], ["O", 0.6586, 0.7562, 0.7224], ["Ge", 0.408, 0.4853, 0.7865], ["O", 0.3636, 0.1497, 0.628], ["Ge", 0.5178, 0.3017, 0.7137], ["Ga", 0.1816, 0.3005, 0.8969], ["Ga", 0.464, 0.3133, 0.8838], ["O", 0.5886, 0.5948, 0.7797], ["Ga", 0.9573, 0.245, 0.7017], ["O", 0.985, 0.5069, 0.6281], ["N", 0.3318, 0.235, 0.7224], ["O", 0.0986, 0.3512, 0.7262], ["Ga", 0.2989, 0.4898, 0.6574], ["Ge", 0.0544, 0.6746, 0.8735], ["N", 0.39, 0.3213, 0.7978], ["Ge", 0.4136, 0.7248, 0.8249], ["Ge", 0.7736, 0.6552, 0.8887], ["O", 0.0346, 0.4892, 0.7816], ["N", 0.1867, 0.961, 0.9181], ["O", 0.3488, 0.1533, 0.9651], ["Ge", 0.2077, 0.1017, 0.9407], ["O", 0.8323, 0.0831, 0.9255], ["O", 0.1834, 0.0428, 0.671], ["N", 0.7077, 0.3903, 0.7873], ["Ga", 0.2743, 0.3672, 0.7214], ["Ga", 0.4632, 0.8269, 0.6511], ["O", 0.1679, 0.5312, 0.6729], ["O", 0.5203, 0.5526, 0.9617], ["Ge", 0.4667, 0.0034, 0.7061], ["Ga", 0.1361, 0.9986, 0.8805], ["Ga", 0.0175, 0.6756, 0.6464], ["O", 0.5661, 0.4793, 0.6241], ["O", 0.3294, 0.6612, 0.9594], ["Ga", 0.5291, 0.8745, 0.8808], ["O", 0.0603, 0.9709, 0.7294], ["Ga", 0.0148, 0.8722, 0.8249], ["Ga", 0.7151, 0.8292, 0.8408], ["O", 0.3418, 0.5545, 0.811], ["O", 0.6129, 0.6645, 0.6688], ["Ge", 0.1917, 0.6774, 0.6936], ["O", 0.4991, 0.9754, 0.6257], ["O", 0.5023, 0.207, 0.9093], ["N", 0.3456, 0.8399, 0.6794], ["N", 0.1344, 0.3462, 0.6324], ["Ga", 0.6558, 0.0167, 0.942], ["O", 0.2995, 0.7746, 0.808], ["O", 0.3329, 0.331, 0.6513], ["O", 0.8604, 0.8719, 0.6764], ["Ga", 0.3179, 0.9014, 0.9059], ["Ga", 0.8386, 0.3217, 0.7833], ["Ge", 0.2391, 0.0548, 0.7335], ["O", 0.0826, 0.788, 0.7992], ["Ga", 0.3008, 0.981, 0.6557], ["Ga", 0.8629, 0.9783, 0.8983], ["O", 0.0503, 0.986, 0.961], ["Ga", 0.6704, 0.5298, 0.9452], ["O", 0.8517, 0.1954, 0.8069], ["O", 0.8265, 0.2008, 0.6276], ["Ge", 0.4989, 0.3236, 0.6443], ["Ge", 0.4755, 0.5901, 0.8756], ["Ge", 0.8921, 0.0643, 0.7981], ["O", 0.521, 0.6861, 0.9105], ["Ge", 0.7521, 0.0612, 0.7421], ["Ga", 0.1457, 0.4992, 0.751], ["O", 0.0808, 0.1942, 0.6818], ["O", 0.8313, 0.6709, 0.9611], ["O", 0.8869, 0.3147, 0.676], ["O", 0.4146, 0.9529, 0.8707], ["O", 0.8036, 0.2101, 0.9632], ["O", 0.8207, 0.2399, 0.7482], ["Ga", 0.5174, 0.1994, 0.9457], ["O", 0.3044, 0.9479, 0.7235], ["Ge", 0.7646, 0.7557, 0.6491]]}, "definitions": "The barrier for holes is the channel's valence edge less the insulator's, and that for electrons is the insulator's conduction edge less the channel's. By our own rule, the glass's valence edge passes over one filled level for every 20 anions, which in oxides usually puts it 0.2 to 0.7 eV under the highest, and with nitrogen can put it further. Its conduction edge passes over up to as many empty levels that are spread over fewer than ten atoms.", "run_times": ["r²SCAN and HSE06 on the channel's crystal (4 atoms): 11 s on 16 vCPUs (Intel Xeon).", "melt, quench and vibrations of the glass with PET-MAD, 6 runs (122 atoms): 2,228 to 2,553 s each on 4 vCPUs (AMD EPYC).", "r²SCAN relaxation of the glass in the DFT code, 6 runs (122 atoms): 348 to 610 s each on 16 vCPUs (Intel Xeon).", "levels of the glass in the DFT code, once with HSE06 and twice with dielectric-dependent PBE0, 6 runs (122 atoms): 679 to 1,600 s each on 16 vCPUs (Intel Xeon).", "melt and quench of the insulator on the channel with PET-MAD, 10 runs (304 atoms): 1,216 to 1,947 s each on 16 vCPUs (AMD EPYC).", "r²SCAN relaxation of the stack in the DFT code, 10 runs (394 atoms): 496 to 2,121 s each on 16 vCPUs (Intel Xeon)."]}